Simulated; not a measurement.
{"formula": "CsScP2Se3S4", "space_group": "C2", "property": "orbital make-up of the electronic states", "method": {"name": "r²SCAN+rVV10, with Löwdin's projections of the states", "program": "our DFT code", "known_error": "In our tests on 61 crystals, our DFT code and VASP agreed within 0.05 eV on a centre and 1 point on a share nine times in ten, but another choice of orbitals often changes a share by 10 to 60% of itself, and typically moves a centre by 0.1 eV, or by 0.3 for an early metal's d and 0.7 for a metal's p."}, "notes": ["Our DFT code projects the states on free atoms' orbitals, made orthogonal by Löwdin's method, and our own script averages over energy, so counts and shares are approximate.", "A shell's centre is the mean energy of the middle 80% of its filled states, over all its element's atoms, and its marks are the means around their 10% and 90% points. Its count includes its share of the bonds, so a formally empty shell has one too.", "Energies are from the valence-band top, and states are counted down to −17 eV. A shell may have gaps between its marks, so its centre is a mean and needn't be a level. Weight in a distant band can pull a mark far out, and the centre too.", "The shares of the highest filled and the lowest empty state are means over any states that are degenerate with them. Those within 0.3 eV can differ, since a flatter band nearby can outweigh that state.", "The rest of the states lies in shells that aren't named, such as most elements' outer s, or in no orbital, as between the atoms. Most metals' empty p shells aren't projected on, so their neighbours' counts and shares take in part of that weight.", "The empty d shell of Cs isn't projected on, so the other atoms' shares take in part of that weight.", "The d shell of Sc is wide enough to take in part of the neighbours' states, so its weight in the filled states can be too high.", "These states are calculated without spin–orbit coupling, which would split Cs 5p and Se 4p.", "The remaining notes are on the crystal's structure and ground state.", "The gap in r²SCAN+rVV10 is typically 20 to 30% too narrow, by our tests."], "structure": {"cell": {"a": 9.013, "b": 9.909, "c": 6.85, "beta": 97.52}, "sites": [["Cs", "2a", 0, 0, 0], ["Sc", "2b", 0, 0.6242, 0.5], ["P", "4c", 0.1981, 0.2743, 0.5895], ["Se", "2b", 0, 0.1311, 0.5], ["Se", "4c", 0.1602, 0.6501, 0.1974], ["S", "4c", 0.1313, 0.4383, 0.7292], ["S", "4c", 0.1957, 0.8005, 0.6494]], "relaxed_in": "r²SCAN+rVV10", "starting_structure": "a calculated one from the Open Quantum Materials Database"}, "values": {"filled_shells": {"Cs 5p": {"electrons_per_atom": 6.0, "centre_eV": -7.34, "lower_mark_eV": -7.5, "upper_mark_eV": -7.1}, "Sc 3d": {"electrons_per_atom": 1.6, "centre_eV": null, "lower_mark_eV": null, "upper_mark_eV": -0.5}, "P 3p": {"electrons_per_atom": 2.9, "centre_eV": null, "lower_mark_eV": null, "upper_mark_eV": -3.7}, "Se 4p": {"electrons_per_atom": 4.5, "centre_eV": -1.94, "lower_mark_eV": -5.7, "upper_mark_eV": -0.3}, "S 3p": {"electrons_per_atom": 4.6, "centre_eV": -2.14, "lower_mark_eV": -5.6, "upper_mark_eV": -0.5}}, "shares_within_0.3_eV_of_the_valence_band_top_percent": {"Se 4p": 54, "S 3p": 40, "Sc 3d": 3, "P 3p": 1, "the rest": 3}, "shares_within_0.3_eV_of_the_conduction_band_bottom_percent": {"Sc 3d": 44, "Se 4p": 20, "S 3p": 9, "P 3p": 2, "the rest": 25}, "shares_of_the_highest_filled_state_percent": {"Se 4p": 50, "S 3p": 46, "Sc 3d": 2, "the rest": 2}, "shares_of_the_lowest_empty_state_percent": {"Sc 3d": 39, "Se 4p": 22, "S 3p": 8, "P 3p": 3, "the rest": 29}}, "ground_state": {"method": "r²SCAN+rVV10", "program": "our DFT code", "energy_above_hull_meV_per_atom": 1, "magnetic_order": "none"}, "notes_on_the_results": {"notes": ["Part of Sc 3d lies far down, among the s bands, which pull its lower mark down to −8.8 eV, and can pull its centre too, which comes out at −2.17 eV, so neither is given as a value.", "Part of P 3p lies far down, among the s bands, which pull its lower mark down to −12.8 eV, and can pull its centre too, which comes out at −6.92 eV, so neither is given as a value.", "The highest energy at which Cs 5p holds most of the states is −7.13 eV, and the next band begins 1.75 eV above that."]}, "run_times": {"this_property": ["Our DFT code, r²SCAN+rVV10 single point with density of states (11 atoms, 4×4×4 k-mesh, 648-point k-mesh for the density of states): 45 s on 16 vCPUs (AMD EPYC)."]}}